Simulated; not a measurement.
{"formula": "Sc8CoAl2", "space_group": "Immm", "property": "magnetic ground state among collinear orders", "method": {"name": "r²SCAN", "program": "dft", "known_error": "On metals of V to Ni other than oxides and halides in our tests, it told rightly whether a magnet has a net moment or is an antiferromagnet in 82 of 96, made strong magnets' net moments 14% too large on average, and gave moments to 13 of 22 that have no magnetic order. Its competing phases and elements may have used any of our builds. Put on one zero, their energies agreed within 0.13 meV per atom in nine of ten, but about one magnetic run in fifty ended in another state."}, "notes": ["The moments are spins alone, and a site's is that within a sphere whose radius is about 0.4 of its atom's shortest bond.", "A label such as Sc1 counts that element's sites, in the structure's order.", "The polarisation is averaged over about 0.1 eV.", "Moments that are too large can reverse the polarisation's sign, as they do in iron.", "r²SCAN puts the magnetic metals Cr, Fe and Co too low in energy beside many of their compounds, so one that has been made can seem unstable, most of all where that element is among its competing phases.", "In our tests r²SCAN made most magnetic metals' net moments too large, a few by over half. A weak moment can be several times too large, and even a large one may not be real."], "caution": "Some of these results are doubtful; see the notes after them.", "values": {"magnetic_order": "ferrimagnetic", "kind_of_order_is_decided_in_this_method": true, "net_moment_μB_per_formula_unit": 3.25, "magnetisation_T": 0.16, "site_moments_μB": {"Sc1": 0.27, "Sc2": 0.39, "Sc3": 0.22, "Co": -0.67, "Al": -0.05}, "spin_polarisation_at_fermi_level_percent": 10, "list_of_orders": [{"order": "the ground state's order (spins opposed in all of the Co–Sc3 pairs at 2.49 Å, all of the Co–Sc1 pairs at 2.95 Å, all of the Co–Sc2 pairs at 3.73 Å, none of the Co–Co pairs at 4.97 Å and none at 6.41 Å)", "energy_meV_per_magnetic_atom": 0}, {"order": "spins opposed in all of the Co–Sc3 pairs at 2.49 Å, half of the Co–Sc2 pairs at 3.73 Å, all of the Co–Co pairs at 4.97 Å and none at 6.41 Å (0.2 μB on only 3/4 of the Sc)", "energy_meV_per_magnetic_atom": 9.8}, {"order": "spins opposed in all of the Co–Sc3 pairs at 2.49 Å, all of the Co–Sc1 pairs at 2.95 Å, none of the Co–Co pairs at 4.97 Å and none at 6.41 Å (0.2 μB on only 3/4 of the Sc)", "energy_meV_per_magnetic_atom": 15.1}]}, "structure": {"cell": {"a": 4.973, "b": 6.409, "c": 14.556}, "sites": [["Sc", "4g", 0, 0.248, 0], ["Sc", "4i", 0, 0, 0.191], ["Sc", "8l", 0, 0.2382, 0.3736], ["Co", "2b", 0, 0.5, 0.5], ["Al", "4j", 0.5, 0, 0.3148]], "relaxed_in": "r²SCAN", "starting_structure": "a calculated one from the Alexandria database"}, "ground_state": {"method": "r²SCAN", "program": "dft", "energy_above_hull_meV_per_atom": 45}, "notes_on_the_results": {"notes": ["By their coarse meshes of k-points, the list's energies can be several meV off.", "Spins are opposed in all of the Co–Sc2 pairs at 3.73 Å and in none of the Sc2–Sc2 pairs at 4.41 Å.", "This is the lowest state found from 21 collinear starts. The list's distances and energies, per magnetic atom, are from rougher runs with fewer k-points, on the structure relaxed from parallel spins. Some spins of a parallel start turned over by themselves, so there is no relaxed parallel state to compare with. The list leaves out further states, from +22 up. The atoms that count as magnetic here are 1/4 of the Sc and all of the Co."]}}